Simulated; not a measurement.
{"material": "amorphous Ta₅₄Al₂₉Bi₉Ti₈ oxide", "family": "optical oxide films and glasses", "design": {"base": "Ta", "second": "Al", "second_percent": 29, "third": "Ti", "third_percent": 8, "fourth": "Bi", "fourth_percent": 9}, "nominal_atomic_percent": {"Al": 9.42, "Bi": 2.92, "O": 67.53, "Ta": 17.53, "Ti": 2.6}, "method": "One cell of this glass, which learned potentials quenched from the melt and DFT then relaxed. One cell's values scatter about the glass's. Springs kept the hot anions from pairing. So fast a quench leaves more disorder than a real glass has, and the composition may really crystallise or unmix. VASP then calculated the cells in r²SCAN+rVV10 at one k-point, without spin. A cell counts as relaxed if no force is over 0.15 eV/Å. A learned potential proposes how the ions follow a strain or a field, and directions in which it slides are pinned. That can leave one cell's modulus a fifth too high. The moduli are Voigt's averages, an upper bound. Neighbours are counted within 1.32 times the cation's usual distance to its three nearest anions, and their means are over the cations. The mean bond length averages each kind of bond's median. The formation energy is from the elements' crystals and molecules, whose runs had their own cutoff and k-meshes, with no correction. The electrons' responses are plain r²SCAN's. The spectrum is of independent electrons on a finer mesh, with the empty bands raised by HSE06's shift. Tauc's line is fitted where α is 30,000 to 200,000 per cm, and no gap is given where it ends well below the cells' lowest transitions. The index is at 633 nm, from ε∞ in a finite field, with that spectrum's dispersion.", "check_against_measurements": {"summary": "Against measurements on dense films and bulk glasses of oxides and oxynitrides, this method's mean error, and its root-mean-square error in a change, were: density 1% low and 5% (45 cases); Young's modulus 18% low and 21% (29 cases); index 1% high and 3% (34 cases); dielectric constant κ 3% low and 37% (76 cases); Tauc gap 13% low and 23% (31 cases, and 1 with no value). Over amorphous materials of all sorts, they were 1% high and 2% for 50 bond lengths, and 1% high and 13% for 53 coordination numbers. No formation energy or thermal conductivity was compared.", "properties": {"density": {"bar": "met", "least_change_taken_as_resolved": "12%"}, "Young's modulus": {"bar": "missed, with an error in a change of 21% (23% among films), against a bar of 11% and 64% for predicting no change", "least_change_taken_as_resolved": "26%"}, "refractive index": {"bar": "missed, with an error in a change of 4.1% among films, against a bar of 3.5% and 19% for predicting no change", "least_change_taken_as_resolved": "7%"}, "dielectric constant κ": {"bar": "missed, with an error in a change of 37% (45% among films), against a bar of 15% and 90% for predicting no change", "least_change_taken_as_resolved": "57%"}, "Tauc gap": {"bar": "missed, with an error in a change of 23%, against a bar of 9% and 39% for predicting no change", "least_change_taken_as_resolved": "26%"}, "mean bond length": {"bar": "missed, with an error in a change of 2.7% among films, against a bar of 2% and 22% for predicting no change", "least_change_taken_as_resolved": "4%"}, "mean coordination number": {"bar": "missed, with an error in a change of 13% (15% among films), against a bar of 10% and 69% for predicting no change", "least_change_taken_as_resolved": "17%"}}}, "atoms_in_the_cell": {"Al": 10, "Bi": 3, "O": 66, "Ta": 17, "Ti": 2}, "density_g_per_cm3": 6.379, "youngs_modulus_gpa": 82.268, "mean_coordination": 5.156, "mean_bond_length_angstrom": 1.945, "formation_energy_ev_per_atom": -2.949, "static_dielectric_constant": 15.113, "refractive_index": 1.994, "tauc_gap_ev": 4.807, "bulk_modulus_gpa": 65.594, "shear_modulus_gpa": 31.863, "electronic_dielectric_constant": 3.833, "hse06_gap_between_levels_at_gamma_ev": 4.726, "failures": [], "structure_from_the_learned_potential": {"cubic_cell_side_angstrom": 11.044, "positions_angstrom": {"Al": [[2.592, 8.342, 7.798], [9.234, 8.839, 10.672], [1.686, 9.049, 10.846], [7.655, 5.147, 7.057], [3.839, 2.052, 3.982], [4.462, 5.96, 0.491], [10.241, 9.264, 2.799], [10.693, 7.009, 0.644], [10.874, 8.656, 8.444], [5.32, 6.549, 8.521]], "Bi": [[6.15, 3.488, 10.109], [9.459, 2.569, 5.189], [9.312, 1.445, 10.762]], "O": [[0.958, 7.309, 7.897], [3.941, 7.054, 1.761], [2.459, 1.361, 1.378], [1.812, 4.68, 8.241], [10.612, 3.895, 3.762], [7.245, 1.557, 9.796], [2.608, 8.07, 9.635], [6.465, 7.854, 8.201], [5.824, 5.45, 7.19], [0.008, 8.662, 10.238], [6.243, 10.242, 1.688], [1.408, 10.815, 10.426], [10.601, 5.52, 1.593], [0.311, 0.051, 5.417], [8.89, 6.207, 8.054], [9.01, 6.934, 10.679], [0.305, 3.439, 6.193], [7.746, 6.702, 5.945], [4.488, 2.349, 5.577], [3.464, 0.27, 3.734], [2.873, 4.854, 5.736], [8.277, 3.819, 6.195], [5.688, 5.196, 1.542], [10.269, 3.788, 9.052], [5.701, 0.568, 7.268], [7.026, 0.594, 3.96], [4.848, 3.078, 8.432], [9.79, 8.429, 1.346], [5.462, 9.742, 4.76], [4.756, 1.07, 11.011], [5.556, 5.196, 4.491], [0.31, 5.885, 5.544], [8.698, 9.617, 3.55], [0.423, 10.488, 2.411], [2.133, 8.431, 5.963], [7.399, 9.618, 6.673], [8.148, 3.126, 3.365], [7.567, 4.44, 8.856], [8.443, 10.43, 10.994], [2.294, 2.921, 3.943], [3.042, 11.011, 6.148], [5.456, 5.993, 10.112], [10.076, 8.473, 6.619], [6.487, 7.855, 3.088], [7.414, 1.553, 1.183], [10.102, 2.503, 1.415], [6.005, 10.014, 9.638], [1.187, 9.758, 7.943], [2.234, 2.094, 7.129], [2.965, 5.436, 10.758], [1.318, 7.648, 1.065], [2.676, 8.987, 3.471], [8.202, 5.571, 2.802], [1.904, 5.788, 3.389], [1.755, 2.49, 9.753], [3.677, 6.695, 7.791], [5.116, 2.485, 2.874], [0.067, 8.141, 3.869], [9.103, 8.836, 8.831], [2.938, 9.714, 0.964], [3.483, 0.538, 8.78], [4.225, 7.49, 5.096], [8.52, 4.248, 0.234], [10.962, 1.311, 7.957], [0.177, 5.938, 10.17], [4.19, 9.156, 7.228]], "Ta": [[6.406, 0.208, 0.008], [4.401, 5.855, 5.871], [6.869, 9.776, 3.395], [0.72, 3.091, 8.097], [1.229, 0.321, 6.895], [1.885, 6.108, 9.403], [1.322, 4.369, 4.572], [8.215, 7.97, 7.207], [2.251, 10.802, 2.289], [2.71, 1.066, 10.435], [9.175, 5.245, 9.767], [0.418, 7.666, 5.61], [9.492, 4.146, 2.093], [4.19, 1.769, 7.318], [6.459, 5.996, 3.02], [5.857, 9.841, 7.782], [3.644, 9.547, 5.059]], "Ti": [[6.816, 1.988, 2.871], [2.397, 7.33, 2.515]]}}, "structure_relaxed_by_dft": {"cubic_cell_side_angstrom": 11.008, "positions_angstrom": {"Al": [[2.596, 8.314, 7.753], [9.231, 8.818, 10.669], [1.699, 9.024, 10.818], [7.646, 5.112, 7.033], [3.735, 2.041, 4.054], [4.467, 5.911, 0.501], [10.225, 9.274, 2.821], [10.658, 6.96, 0.679], [10.837, 8.624, 8.414], [5.306, 6.507, 8.48]], "Bi": [[6.272, 3.483, 10.227], [9.375, 2.464, 5.144], [9.615, 1.313, 10.386]], "O": [[0.95, 7.275, 7.851], [3.987, 6.96, 1.83], [2.54, 1.368, 1.371], [1.803, 4.693, 8.192], [10.546, 3.778, 3.668], [7.479, 1.591, 9.816], [2.61, 8.048, 9.593], [6.435, 7.827, 8.144], [5.81, 5.412, 7.157], [0.027, 8.652, 10.208], [6.295, 10.153, 1.613], [1.402, 10.803, 10.442], [10.507, 5.426, 1.546], [0.27, 0.122, 5.438], [8.907, 6.194, 8.035], [9.005, 6.935, 10.66], [0.243, 3.412, 6.181], [7.751, 6.657, 5.927], [4.449, 2.413, 5.607], [3.51, 0.245, 3.718], [2.815, 4.836, 5.669], [8.235, 3.749, 6.194], [5.686, 5.094, 1.507], [10.246, 3.712, 9.132], [5.721, 0.617, 7.247], [6.821, 0.629, 3.902], [4.828, 3.076, 8.504], [9.792, 8.406, 1.379], [5.488, 9.646, 4.795], [4.783, 1.023, 10.854], [5.566, 5.151, 4.461], [0.21, 5.828, 5.501], [8.688, 9.692, 3.557], [0.456, 10.473, 2.416], [2.138, 8.385, 5.933], [7.429, 9.624, 6.658], [8.098, 3.097, 3.354], [7.561, 4.459, 8.824], [8.5, 10.446, 10.987], [2.16, 2.814, 4.0], [3.027, 10.978, 6.094], [5.453, 5.999, 10.09], [10.046, 8.462, 6.605], [6.504, 7.853, 3.053], [6.994, 1.735, 1.227], [9.88, 2.431, 1.184], [6.099, 10.034, 9.562], [1.195, 9.715, 7.921], [2.223, 2.124, 7.115], [2.959, 5.414, 10.745], [1.337, 7.59, 1.066], [2.679, 8.942, 3.447], [8.145, 5.529, 2.774], [1.829, 5.748, 3.354], [1.773, 2.502, 9.737], [3.659, 6.656, 7.751], [4.9, 2.645, 2.924], [0.063, 8.147, 3.892], [9.072, 8.813, 8.822], [2.981, 9.647, 0.95], [3.395, 0.504, 8.683], [4.195, 7.417, 5.041], [8.339, 4.323, 0.236], [10.949, 1.305, 7.995], [0.185, 5.931, 10.137], [4.174, 9.128, 7.2]], "Ta": [[6.507, 0.255, 0.023], [4.378, 5.787, 5.835], [6.855, 9.769, 3.372], [0.738, 3.108, 8.063], [1.256, 0.329, 6.889], [1.9, 6.106, 9.385], [1.228, 4.32, 4.552], [8.192, 7.946, 7.186], [2.291, 10.759, 2.266], [2.753, 1.072, 10.398], [9.153, 5.244, 9.745], [0.414, 7.609, 5.618], [9.369, 4.053, 2.031], [4.209, 1.804, 7.353], [6.406, 5.988, 2.979], [5.858, 9.836, 7.733], [3.654, 9.488, 5.042]], "Ti": [[6.587, 2.113, 2.929], [2.404, 7.27, 2.527]]}}, "run_times": ["melt and quench on the learned potential PET-MAD-S 1.6 (with VASP's single points, to correct its pressure), 6 runs (98 to 102 atoms): 7,215 to 7,992 s each on 4 vCPUs (AMD EPYC).", "r²SCAN+rVV10 relaxation in VASP, 6 runs (98 to 102 atoms): 870 to 3,631 s each on 16 vCPUs (AMD EPYC).", "r²SCAN response to a field in VASP, 4 runs (98 to 102 atoms): 1,908 to 2,592 s each on 16 vCPUs (AMD EPYC).", "r²SCAN response to a field in VASP (again, by damped steps, as the Born charges had missed their sum rule) (102 atoms): 2,364 s on 16 vCPUs (AMD EPYC).", "r²SCAN+rVV10 force constants in VASP, 4 runs (98 to 102 atoms): 635 to 1,061 s each on 16 vCPUs (AMD EPYC, Intel Xeon).", "r²SCAN+rVV10 elastic constants in VASP, with no result: 955 s on 16 vCPUs (Intel Xeon).", "HSE06 levels in VASP, 4 runs (98 to 102 atoms): 212 to 256 s each on 16 vCPUs (AMD EPYC, Intel Xeon).", "r²SCAN optical spectrum in VASP, 4 runs (98 to 102 atoms): 426 to 826 s each on 16 vCPUs (AMD EPYC, Intel Xeon).", "r²SCAN+rVV10 elastic constants in VASP, 5 runs (98 to 102 atoms): 1,066 to 1,415 s each on 16 vCPUs (AMD EPYC)."]}